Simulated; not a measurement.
{"title": "A matched pair for the selective deposition of Ru: Ru(chd)(CO)₃, with no inhibitor, on TiSi₂(001) and on SiO₂", "precursor": "Ru(chd)(CO)₃ [tricarbonyl(1,3-cyclohexadiene)ruthenium]", "co-reactant": "H₂ [hydrogen]", "series": ["Selective deposition: Ru(chd)(CO)₃ [tricarbonyl(1,3-cyclohexadiene)ruthenium], with no inhibitor, on two surfaces. The first is each member in turn, and the second is amorphous SiO₂ with 4.1 OH per nm²", "Selective deposition: each precursor, with no inhibitor, on two surfaces. The first is bare C54-TiSi₂(001), and the second is amorphous SiO₂ with 4.1 OH per nm²"], "method": "Plane-wave PAW DFT, on periodic slabs. Learned potentials quenched any glass and proposed the poses and paths, and r²SCAN+rVV10 refined the lowest, so it gives the structures, bond lengths and charges. The other functionals' energies are single points on those structures, with hybrids only where the slab has a gap. A lower pose or path may exist, and only a few sorts of first reaction were searched.", "known_errors": "Such calculations failed our test of whether they predict a measured selectivity. A kinetic rule, which we fixed beforehand, turned their energies into a call of growth on one surface, on the other, or with no selectivity. It was right for 22 of 50 published cases (44%), where always saying “no selectivity” is right for 25. Of the 25 selective cases it got 6 and had 3 backwards, and it called 9 of the other 25 selective. Where all the functionals agreed it was right for 19 of 38. On 24 further cases it got 11, as does that same guess. This tests the slabs, the energies and that rule together, and says nothing of any one energy's accuracy. The simpler comparisons of rates that are given here weren't tested themselves, and neither they nor the methods' agreement should be read as a forecast of whether or where a film grows. Each surface is one small, ideal patch, which is taken to stay as it is. A rate is that of the most reactive site that was found, however scarce, so a face with few such sites can seem as reactive as one with many. Steps, grain boundaries, dirt, later reactions, the precursor's decomposition in the gas and the growth of nuclei are left out, so a ratio of first steps' rates isn't a film's selectivity. This method's transition states missed our check against measurements: r²SCAN+rVV10 put 18 of 19, mostly of small molecules on silicon and metals, lower against the gas than experiments do, and was off by 0.38 eV on average (76% of their mean size, or 3.7 decades in a rate at 250 °C), and rev-vdW-DF2 by 0.30 eV (59%). A second check judged r²SCAN+rVV10's mean errors by pass marks that we fixed beforehand. Its measurements are mostly of small molecules, and its desorptions mostly of weakly bound ones, near 200 K. The 55 free-energy barriers to desorption from metals were 22% off, mostly too high, which passes, but is no better than guessing one value for all (rev-vdW-DF2 was 30% off, mostly too low, and misses). Without Au and Ag r²SCAN+rVV10's error is 32%, which would miss. The 31 on bare oxides and graphite were 18% off, which passes (rev-vdW-DF2 was 29% off, and misses). The 20 prefactors of desorption were 1.5 decades off, mostly too high, which only just passes, but is no better than guessing one value for all. The 16 free-energy barriers to a first reaction on metals were 26% off, mostly too low, which misses (rev-vdW-DF2 was 26% off, mostly too low, and misses). The 14 free-energy barriers to a layer's decomposition on metals were 51% off, mostly too high, which misses, and is no better than guessing one value for all (rev-vdW-DF2 was 50% off, and misses). The worst was four times too high, in a perfect layer that left its fragments no free site, and 3 more layers gave no value. The 10 chances that a precursor reacts at a collision were 4.2 decades off, too high in 8, which misses, and is no better than guessing one value for all (rev-vdW-DF2 was 4.0 decades off, too high in 8, and misses). About half of those references are our estimates from the dose that saturates a face, whereas the calculation is for its best site. The 12 chances that H₂ or CH₄ reacts at a collision with a metal were 1.6 decades off, too high in 12, which passes (rev-vdW-DF2 was 1.0 decades off, too high in 10, and passes). The 43 full layers' densities were 27% off, which misses. On metals the outcome was right for 42 of 43 molecules that react on heating, and 18 of 27 that leave whole, which misses. Another 5 of its slowest cases hadn't ended. No rate was checked for a precursor of Mo, Ru or Hf, on a native oxide, or for any precursor on a layer. The TiSi₂(001) slab isn't in its lowest form. The values here count from the slab as it was prepared, unless they say otherwise. We didn't test whether a state has taken a lower form. The SiO₂ slab isn't in its lowest form. The values here count from the slab as it was prepared, unless they say otherwise.", "definitions": "Energies are electronic ones, in eV, with no zero-point term. A binding energy, a top and a reaction energy count from the surface and the molecule apart, and are negative where they lie lower. A reaction's top is its highest saddle, or what stands in for one, and its products may lie higher still. Its barrier is that top above the whole molecule's bound state, as it's given. No barrier was searched between that state and the gas or a path's start, so the desorption barrier is taken as the binding's size. A reaction's values are those of the site where its path was followed, and its product may lie lower at another. A table of the fastest reaction's rates takes each method's own fastest at each temperature. A star marks what is bound to the surface, and ·H a molecule or ligand that has taken up a hydrogen.", "rates": {"about": "Rates are by transition-state theory, from each named method's energies on r²SCAN+rVV10's structures, with a value for each temperature. The spread is the range of the methods' logarithms. rev-vdW-DF2 and optB88-vdW are close kin, so their agreement shows little. Gases are ideal, with their translation, rigid rotation, symmetry number and spin. Calculated vibrations are r²SCAN+rVV10's harmonic ones, of the whole molecule and of the surface's light atoms that it engages. A small imaginary one counts as real, and any under 50 cm⁻¹ is raised to that. Estimated vibrations come from a rule of ours, which turns a gas's rigid motions into soft vibrations and is fitted to calculated ones, so their prefactors are only typical ones. On 919 calculated states, most of them outside that fit, it misses the free energy's thermal part by 12% on average (about 13-fold in a rate at 280 °C), and by far more with bulky ligands, so it's shifted to match a like calculated state where there is one. Where H₂ meets a precursor's fragment, the estimate for a top or an added product is instead the median of the like calculated ones, which misses those by 7% on average. Every site is taken to cover 0.2 nm², to match the calculated one, to ignore its neighbours and to trap each molecule that strikes it while it's empty. Desorption follows from that by detailed balance. “At once” marks a constant over kT/h, about 10¹³ s⁻¹, where this theory fails and no spread is given. A reaction's rate is how fast an unreacted site is converted for good, if that were its only reaction. A product can fall back until its by-product leaves, or until a further step uses it up, which is assumed to take a second. Only the time that a site spends unreacted is counted, so a rate can exceed that step's. An H atom that splits off an arriving molecule on a metal is assumed not to return. The rate includes the wait for a molecule, so it can't exceed the collisions, and methods that all reach that limit may still differ on the barrier. Tunnelling, other conformers and a weakly bound molecule's free gliding are left out, so the spread isn't the whole error. These are single steps on an ideal face, and not rates of growth.", "celsius": [150, 250, 350], "pressures_Pa": {"precursor": 10, "co-reactant": 100}}, "surfaces": {"TiSi₂(001)": {"is": "bare C54-TiSi₂(001)", "note": "This four-layer slab takes a slight (2×1) distortion, which is calculated and not a measured one.", "work_function_eV": {"r²SCAN+rVV10": 3.84}}, "SiO₂": {"is": "amorphous SiO₂ with 4.1 OH per nm²", "note": "This is one patch of 1.5 nm² of one glass, whose sites differ from each other and from other patches'. It has strained small rings, and hollows about 5 Å deep.", "slab's_band_edges_from_the_vacuum_eV": {"r²SCAN+rVV10": {"highest_filled": -8.15, "lowest_empty": -1.93}, "HSE06-D3(BJ)": {"highest_filled": -9.09, "lowest_empty": -1.75}}}}, "precursor_on_the_clean_surfaces": {"TiSi₂(001)": {"cell": "1.57 nm², 96 atoms before the gas, 3×3 k-points and 540 eV", "doubts": ["Some of these results are doubtful; see the notes after them."], "whole_molecule": {"held_by": "2 bonds between its O and the face's Ti, 4 bonds between its C and the face's Si, 3 bonds between its C and the face's Ti and 1 bond between its Ru and the face's Si", "shortest_distances_Å": {"its O to the face's Ti": 1.9, "its C to the face's Si": 1.89, "its C to the face's Ti": 2.19}, "its_most_stretched_bond": "C–O, by 21%", "bader_charge_of_the_bound_molecule_e": -4.0, "binding_energy_eV": {"r²SCAN+rVV10": -3.22, "rev-vdW-DF2": -2.98, "optB88-vdW": -2.93, "spread": "0.29 eV (9%)"}, "vibrations": "calculated", "desorption": {"log10_prefactor_per_second_at_250_C": 21.6, "log10_rate_constant_per_second": {"r²SCAN+rVV10": [-16.6, -9.3, -4.4], "rev-vdW-DF2": [-13.8, -7.0, -2.4], "optB88-vdW": [-13.2, -6.5, -2.0], "spread": [3.4, 2.8, 2.4]}}}, "fastest_reaction_by_r²SCAN+rVV10_at_250_C": {"equation": "Ru(chd)(CO)₃ → Ru(chd)(CO)₂* + CO*, with further changes of bonds", "sort": "scission of its Ru–CO bond", "lengths_at_its_top_Å": {"Ru–C, parting": 2.83}, "bader_charge_of_the_gas's_atoms_at_its_end_e": -4.05, "barrier_eV": {"r²SCAN+rVV10": 0.74, "rev-vdW-DF2": 0.73, "optB88-vdW": 0.75, "spread": "0.02 eV (3%)"}, "top_eV": {"r²SCAN+rVV10": -2.48, "rev-vdW-DF2": -2.25, "optB88-vdW": -2.18, "spread": "0.30 eV (12%)"}, "reaction_energy_eV": {"r²SCAN+rVV10": -3.47, "rev-vdW-DF2": -3.19, "optB88-vdW": -3.12, "spread": "0.35 eV (10%)"}, "vibrations": "calculated and estimated", "log10_prefactor_per_second_at_250_C": 13.1, "notes_on_the_results": {"doubts": ["Bonds other than its own changed too, and the energies include that."]}}, "log10_rate_of_the_fastest_reaction_per_site_per_second": {"r²SCAN+rVV10": [4.0, 4.1, 4.1], "rev-vdW-DF2": [4.0, 4.1, 4.1], "optB88-vdW": [4.0, 4.1, 4.1], "spread": [0.0, 0.0, 0.0]}, "other_reactions": [{"equation": "Ru(chd)(CO)₃ → Ru(CO)₃* + chd*, with further changes of bonds", "doubts": ["Some of these results are doubtful; see the notes after them."], "r²SCAN+rVV10": {"top_eV": -2.49, "reaction_energy_eV": -2.71}, "notes_on_the_results": {"doubts": ["At 250 °C its product mostly falls back.", "Another proposed path, which might be lower, came to nothing in DFT.", "Bonds other than its own changed too, and the energies include that."]}}, {"equation": "Ru(chd)(CO)₃ → C₉H₇O₃Ru* + H*, by C–H scission", "doubts": ["Some of these results are doubtful; see the notes after them."], "r²SCAN+rVV10": {"top_eV": -2.27, "reaction_energy_eV": -2.61}, "notes_on_the_results": {"doubts": ["Its reaction energy is that of a lower form of the product, to which no way was calculated."]}}], "notes_on_the_results": {"doubts": ["The face has rearranged under the bound molecule, in that 2 of its Si–Si bonds parted. The binding includes that, and no barrier to it was searched for.", "The bound molecule has a bond far longer than in the gas (C–O, by 21%), so it's only loosely called whole."]}}, "SiO₂": {"cell": "1.45 nm², 101 atoms before the gas, 1×1 k-points and 540 eV", "whole_molecule": {"held_by": "2 hydrogen bonds between its O and the face's H", "shortest_distances_Å": {"its O to the face's H": 1.79}, "bader_charge_of_the_bound_molecule_e": 0.03, "binding_energy_eV": {"r²SCAN+rVV10": -0.96, "rev-vdW-DF2": -0.81, "optB88-vdW": -1.17, "HSE06-D3(BJ)": -1.04, "ωB97M-V": -0.96, "spread": "0.36 eV (37%)"}, "vibrations": "calculated", "desorption": {"log10_prefactor_per_second_at_250_C": 19.0, "log10_rate_constant_per_second": {"r²SCAN+rVV10": [8.9, 10.8, 12.1], "rev-vdW-DF2": [10.7, 12.3, "at once"], "optB88-vdW": [6.4, 8.8, 10.4], "HSE06-D3(BJ)": [7.9, 10.1, 11.5], "ωB97M-V": [8.9, 10.8, 12.1], "spread": [4.3, 3.5, null]}}}, "fastest_reaction_by_r²SCAN+rVV10_at_250_C": {"equation": "Ru(chd)(CO)₃ → Ru(chd)(CO)₂* + CO", "doubts": ["Some of these results are doubtful; see the notes after them."], "sort": "loss of its CO to the gas", "lengths_at_its_top_Å": {"Ru–C, parting": 3.04, "Ru–O, forming": 2.7}, "barrier_eV": {"r²SCAN+rVV10": 1.84, "rev-vdW-DF2": 1.8, "optB88-vdW": 1.75, "HSE06-D3(BJ)": 1.83, "ωB97M-V": 1.55, "spread": "0.29 eV (16%)"}, "top_eV": {"r²SCAN+rVV10": 0.87, "rev-vdW-DF2": 0.99, "optB88-vdW": 0.58, "HSE06-D3(BJ)": 0.79, "ωB97M-V": 0.59, "spread": "0.41 eV (47%)"}, "reaction_energy_with_the_by_product_in_the_gas_eV": {"r²SCAN+rVV10": 0.91, "rev-vdW-DF2": 0.96, "optB88-vdW": 0.65, "HSE06-D3(BJ)": 0.76, "ωB97M-V": 0.55, "spread": "0.41 eV (45%)"}, "the_same_with_the_product_settled_to_a_lower_form_which_the_rates_do_not_use_eV": {"r²SCAN+rVV10": 0.72, "rev-vdW-DF2": 0.78, "optB88-vdW": 0.41, "HSE06-D3(BJ)": 0.58, "ωB97M-V": 0.39, "spread": "0.39 eV (54%)"}, "desorption_barrier_of_the_by_product_eV": {"r²SCAN+rVV10": 0.13, "rev-vdW-DF2": 0.11, "optB88-vdW": 0.16, "HSE06-D3(BJ)": 0.14, "ωB97M-V": 0.12, "spread": "0.05 eV (38%)"}, "vibrations": "calculated and estimated", "log10_prefactor_per_second_at_250_C": 14.9, "notes_on_the_results": {"doubts": ["Another proposed path, which might be lower, came to nothing in DFT."]}}, "log10_rate_of_the_fastest_reaction_per_site_per_second": {"r²SCAN+rVV10": [-8.2, -9.3, -7.9], "rev-vdW-DF2": [-10.3, -10.4, -8.8], "optB88-vdW": [-5.8, -6.6, -5.6], "HSE06-D3(BJ)": [-9.1, -8.5, -7.2], "ωB97M-V": [-7.9, -6.6, -5.6], "spread": [4.5, 3.8, 3.2]}, "other_reactions": [{"equation": "O–H* + Ru(chd)(CO)₃ → O–Ru(CO)₃(chd·H)*", "doubts": ["Its top is the highest structure on the lowest way through all that DFT's search calculated, and may be no true saddle."], "r²SCAN+rVV10": {"top_eV": -0.08, "reaction_energy_eV": -0.69}, "notes_on_the_results": {"doubts": ["At 250 °C its product mostly falls back."]}}]}}, "co_reactant_on_the_clean_surface": {"TiSi₂(001)": {"cell": "1.57 nm², 96 atoms before the gas, 3×3 k-points and 510 eV", "whole_molecule": {"held_by": "no bond or hydrogen bond, going by distances", "shortest_distances_Å": {"its H to the face's Ti": 2.03}, "its_most_stretched_bond": "H–H, by 6%", "bader_charge_of_the_bound_molecule_e": -0.09, "binding_energy_eV": {"r²SCAN+rVV10": -0.43, "rev-vdW-DF2": -0.39, "optB88-vdW": -0.37, "spread": "0.06 eV (14%)"}, "vibrations": "calculated", "desorption": {"log10_prefactor_per_second_at_250_C": 14.7, "log10_rate_constant_per_second": {"r²SCAN+rVV10": [10.8, 11.5, 12.0], "rev-vdW-DF2": [11.2, 11.9, 12.3], "optB88-vdW": [11.5, 12.1, 12.5], "spread": [0.7, 0.6, 0.5]}}}, "fastest_reaction_by_r²SCAN+rVV10_at_250_C": {"equation": "H₂ → H* + H*", "doubts": ["Some of these results are doubtful; see the notes after them."], "sort": "scission of its H–H bond", "lengths_at_its_top_Å": {"H–H, parting": 1.29}, "bader_charge_of_the_gas's_atoms_at_its_end_e": -1.39, "barrier_eV": {"r²SCAN+rVV10": 0.38, "rev-vdW-DF2": 0.41, "optB88-vdW": 0.44, "spread": "0.06 eV (16%)"}, "top_eV": {"r²SCAN+rVV10": -0.05, "rev-vdW-DF2": 0.02, "optB88-vdW": 0.07, "spread": "0.12 eV"}, "reaction_energy_eV": {"r²SCAN+rVV10": -0.54, "rev-vdW-DF2": -0.45, "optB88-vdW": -0.41, "spread": "0.13 eV (24%)"}, "vibrations": "calculated", "log10_prefactor_per_second_at_250_C": 12.5, "notes_on_the_results": {"doubts": ["By r²SCAN+rVV10 at 250 °C its H could return within a second, so its rate holds only if that H is carried off."]}}, "log10_rate_of_the_fastest_reaction_per_site_per_second": {"r²SCAN+rVV10": [4.7, 4.5, 4.4], "rev-vdW-DF2": [3.8, 3.8, 3.8], "optB88-vdW": [3.2, 3.3, 3.4], "spread": [1.5, 1.2, 1.0]}}}, "co_reactant_on_what_the_precursor_leaves_at_250_C": {"SiO₂": {"the_fragment": "It's the product of Ru(chd)(CO)₃ → Ru(chd)(CO)₂* + CO. The fragment is taken as given. By r²SCAN+rVV10 at 250 °C and 10 Pa it forms at 10^-9.3 s⁻¹ for each site. That first reaction has doubts of its own. An atom that is called the face's may be the fragment's.", "cell": "1.45 nm², 120 atoms before the gas, 1×1 k-points and 540 eV", "whole_molecule": {"held_by": "no bond or hydrogen bond, going by distances", "shortest_distances_Å": {"its H to the face's H": 2.26}, "bader_charge_of_the_bound_molecule_e": 0.0, "binding_energy_eV": {"r²SCAN+rVV10": -0.07, "rev-vdW-DF2": -0.02, "optB88-vdW": -0.06, "HSE06-D3(BJ)": -0.05, "spread": "0.05 eV"}, "vibrations": "calculated", "desorption": {"log10_rate_constant_per_second": {"r²SCAN+rVV10": ["at once", "at once", "at once"], "rev-vdW-DF2": ["at once", "at once", "at once"], "optB88-vdW": ["at once", "at once", "at once"], "HSE06-D3(BJ)": ["at once", "at once", "at once"]}}}, "fastest_reaction_by_r²SCAN+rVV10_at_250_C": {"equation": "Ru(chd)(CO)₂* + H₂ → Ru(chd)(CO)₂(H₂), which leaves the face", "doubts": ["Its top is the highest structure on the lowest way through all that DFT's search calculated, and may be no true saddle.", "Some of these results are doubtful; see the notes after them."], "sort": "displacement of the whole fragment from the face", "lengths_at_its_top_Å": {"Ru–O, parting": 2.81, "Ru–H, forming": 4.27}, "barrier_eV": {"r²SCAN+rVV10": 0.12, "rev-vdW-DF2": 0.05, "optB88-vdW": 0.05, "HSE06-D3(BJ)": 0.09, "spread": "0.07 eV (58%)"}, "top_eV": {"r²SCAN+rVV10": 0.05, "rev-vdW-DF2": 0.02, "optB88-vdW": -0.01, "HSE06-D3(BJ)": 0.04, "ωB97M-V": 0.11, "spread": "0.12 eV"}, "reaction_energy_with_the_by_product_in_the_gas_eV": {"r²SCAN+rVV10": 0.48, "rev-vdW-DF2": 0.43, "optB88-vdW": 0.81, "HSE06-D3(BJ)": 0.48, "ωB97M-V": 0.46, "spread": "0.38 eV (79%)"}, "desorption_barrier_of_the_by_product_eV": {"r²SCAN+rVV10": 1.04, "rev-vdW-DF2": 0.93, "optB88-vdW": 1.27, "HSE06-D3(BJ)": 1.14, "ωB97M-V": 1.02, "spread": "0.34 eV (33%)"}, "vibrations": "calculated and estimated", "log10_prefactor_per_second_at_250_C": 13.3, "notes_on_the_results": {"doubts": ["An approximate top stands in for its transition state, so its rate is rough.", "Its top has no imaginary vibration among the atoms that were moved, so it's very flat, or needs more of the face to move."]}}, "log10_rate_of_the_fastest_reaction_per_site_per_second": {"r²SCAN+rVV10": [3.3, 3.9, 4.2], "rev-vdW-DF2": [3.7, 4.2, 4.5], "optB88-vdW": [-0.7, 1.1, 2.3], "HSE06-D3(BJ)": [3.4, 3.9, 4.3], "spread": [4.4, 3.1, 2.2]}, "other_reactions": [{"equation": "Ru(chd)(CO)₂* + H₂ → RuH(CO)₂(chd·H)*, and then RuC₈H₁₀O₂ leaves to the gas", "doubts": ["Its top is the highest structure on the lowest way through all that DFT's search calculated, and may be no true saddle.", "Some of these results are doubtful; see the notes after them."], "r²SCAN+rVV10": {"top_eV": 0.05, "reaction_energy_with_the_by_product_in_the_gas_eV": 0.32}, "notes_on_the_results": {"doubts": ["A stretch of that way, between two like minima, has no located saddle, and a higher one may lie there.", "Its top has no imaginary vibration among the atoms that were moved, so it's very flat, or needs more of the face to move.", "Its by-product was taken away and the rest relaxed. A short scan of any bond that held it met nothing harder than the reaction itself, but no saddle was searched for, so the rate is an upper limit."]}}, {"equation": "Ru(chd)(CO)₂* + H₂ → Ru(chd)(CO)(H₂)* + CO", "doubts": ["Its top is the highest structure on the lowest way through all that DFT's search calculated, and may be no true saddle."], "r²SCAN+rVV10": {"top_eV": 1.33, "reaction_energy_with_the_by_product_in_the_gas_eV": 1.51}, "notes_on_the_results": {"doubts": ["At its path's end the fragment's metal has lost its last bond to the face, which the equation doesn't show."]}}]}}, "comparison": {"about": "These are calculated steps on ideal slabs, and no forecast of whether or where a film grows, even where the methods agree. A rule that we built on such steps called 22 of 50 published cases of selective deposition rightly (44%), where always saying “no selectivity” gets 25. What follows comes from the same states as the rates above. The precursor's uptake is how often an empty site gains it for at least a second. Where the bound molecule stays that long, every collision is assumed to count, less any that a calculated saddle before that state turns back. Otherwise it's the collisions times the chance of its likeliest reaction that leaves its central atom there. It has a range where a product can fall back or carry that atom off, or where the whole molecule, if it ignored its neighbours, would fill most sites but leaves within a second, as the further step that uses that state up takes a second or no time. Where r²SCAN+rVV10 has a by-product leave within that second, its calculated exit is the further step, and gives no range.", "log10_of_the_precursor's_uptake_on_TiSi₂(001)_over_that_on_SiO₂": {"r²SCAN+rVV10": ["4.6 to 12.4", "4.8 to 13.5", "4.9 to 12.0"], "rev-vdW-DF2": ["5.1 to 14.5", "5.2 to 14.6", "5.3 to 12.9"], "optB88-vdW": ["1.5 to 10.0", "2.3 to 10.7", "2.8 to 9.7"], "spread": [4.5, 3.9, 3.2]}, "at_250_C": "By r²SCAN+rVV10, on TiSi₂(001) the precursor binds by 3.2 eV and stays, and is assumed to be taken up at every collision, which is an upper limit, as any barrier on its way in is left out. On TiSi₂(001) its bound state already has a bond far longer than in the gas, and so is partly reacted. On TiSi₂(001) the face has to rearrange to reach its bound state. On SiO₂ the precursor is taken up by reacting (Ru(chd)(CO)₃ → Ru(chd)(CO)₂* + CO), at about 10^-9 s⁻¹, or at very roughly 10^-1 s⁻¹ if the product of another path (O–H* + Ru(chd)(CO)₃ → O–Ru(CO)₃(chd·H)*), which can fall back, is used up at once. On SiO₂ that reaction may have an easier way than the one that is given, so the rate may be too low. Its calculated uptake is at least tenfold faster on TiSi₂(001) by all 3 methods."}, "run_times": {"about": "Measured hours of all the calculations that this pair draws on, most of which other records share. A card is a GPU.", "programs": ["dft", "dft", "PET-MAD-S 1.6.0", "dft-python", "simple-dftd3 1.7"], "r²SCAN+rVV10": {"core_hours": 1416.73}, "rev-vdW-DF2": {"core_hours": 86.88}, "optB88-vdW": {"core_hours": 132.11}, "HSE06-D3(BJ)": {"core_hours": 37.26, "card_hours": 0.05}, "ωB97M-V": {"core_hours": 113.92, "card_hours": 0.11}, "searches, and other runs": {"core_hours": 354.39, "card_hours": 0.19}}}